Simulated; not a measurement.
{"formula": "AgGaP2O7", "space_group": "P2_1/c", "property": "band gap under pressure", "method": {"name": "r²SCAN, from cells of slightly less and more volume with the shape and atoms relaxed, at 0 K", "program": "dft", "known_error": "In our tests of r²SCAN on nine mostly stiff crystals without moments, the gap's dE/d ln V was on average 1.0 eV from the measured one and its dE/dP 7 meV per GPa, though a soft crystal's error per GPa can be many times that."}, "notes": ["The remaining notes are on the crystal's structure and ground state.", "r²SCAN puts Cu's and Ag's filled d levels too high, so such a compound's gap is typically 0.8 to 1.5 eV too narrow, and can close."], "caution": "Some of these results are doubtful; see the notes after them.", "structure": {"cell": {"a": 7.037, "b": 9.907, "c": 8.049, "beta": 109.22}, "sites": [["Ag", "4e", 0.1639, 0.1826, 0.0599], ["Ga", "4e", 0.233, 0.6053, 0.2608], ["P", "4e", 0.1412, 0.59, 0.8259], ["P", "4e", 0.461, 0.6427, 0.6966], ["O", "4e", 0.0182, 0.0272, 0.2224], ["O", "4e", 0.0733, 0.7233, 0.7273], ["O", "4e", 0.1431, 0.5973, 0.0113], ["O", "4e", 0.3178, 0.621, 0.5128], ["O", "4e", 0.3333, 0.0802, 0.7696], ["O", "4e", 0.3662, 0.564, 0.8263], ["O", "4e", 0.4809, 0.7094, 0.2573]], "relaxed_in": "r²SCAN", "starting_structure": "a guess, made by putting other elements into another crystal's structure, and relaxing or resizing it with learned potentials"}, "values": {"gap_slope_with_pressure_meV_per_GPa": 0.1, "gap_slope_with_log_volume_eV": -0.01, "least_direct_gap_slope_with_log_volume_eV": -0.01, "hydrostatic_bulk_modulus_GPa": 69.5}, "ground_state": {"method": "r²SCAN", "program": "dft", "energy_above_hull_meV_per_atom": 0, "band_gap_eV": 3.53, "magnetic_order": "none"}, "notes_on_the_results": {"notes": ["With 2% less and more volume (steps of 0.02 in ln V), and the shape and atoms relaxed, the pressure changes by +1.45 and −1.33 GPa, which is a bulk modulus of 69.5 GPa. Each 1% of volume changes a by 0.52%, b by 0.30% and c by 0.26%, and the angles too.", "The r²SCAN gap changes by 0 meV when squeezed and by −1 meV when stretched, so dE/d ln V is −0.01 eV and dE/dP is 0.1 meV per GPa.", "The gap stays direct, so the least direct gap has nearly the same slope.", "Its elastic constants didn't settle whether the structure is mechanically stable, and these results are for it with its symmetry kept.", "A slope of under 1 eV in the volume is within the method's error, so even its sign is unsure."]}, "run_times": {"this_property": ["r²SCAN relaxation in a fixed cell, 9 runs (44 atoms, 90 k-points): from 75 s (4 steps) to 2.6 min (6 steps) on 16 vCPUs (Intel Xeon), summing to 17 min.", "r²SCAN single point with band energies, 3 runs (44 atoms, 20 k-points, bands at 28 k-points): 23 to 28 s each on 16 vCPUs (Intel Xeon), summing to 78 s.", "Together these used 4.9 vCPU-hours."]}}